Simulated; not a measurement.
{"formula": "Cs2S", "space_group": "Pnma", "property": "orbital make-up of the electronic states", "method": {"name": "r²SCAN+rVV10, with Löwdin's projections of the states", "program": "our DFT code", "known_error": "In our tests on 61 crystals, our DFT code and VASP agreed within 0.05 eV on a centre and 1 point on a share nine times in ten, but another choice of orbitals often changes a share by 10 to 60% of itself, and typically moves a centre by 0.1 eV, or by 0.3 for an early metal's d and 0.7 for a metal's p."}, "notes": ["Our DFT code projects the states on free atoms' orbitals, made orthogonal by Löwdin's method, and our own script averages over energy, so counts and shares are approximate.", "A shell's centre is the mean energy of the middle 80% of its filled states, over all its element's atoms, and its marks are the means around their 10% and 90% points. Its count includes its share of the bonds, so a formally empty shell has one too.", "Energies are from the valence-band top, and states are counted down to −17 eV. A shell may have gaps between its marks, so its centre is a mean and needn't be a level. Weight in a distant band can pull a mark far out, and the centre too.", "The shares of the highest filled and the lowest empty state are means over any states that are degenerate with them. Those within 0.3 eV can differ, since a flatter band nearby can outweigh that state.", "The empty d shell of Cs isn't projected on, so the other atoms' shares take in part of that weight.", "These states are calculated without spin–orbit coupling, which would split Cs 5p.", "The remaining notes are on the crystal's structure and ground state.", "The gap in r²SCAN+rVV10 is typically 20 to 30% too narrow, by our tests."], "caution": "Some of these results are doubtful; see the notes after them.", "structure": {"cell": {"a": 8.416, "b": 5.356, "c": 10.377}, "sites": [["Cs", "4c", 0.0268, 0.25, 0.1769], ["Cs", "4c", 0.1495, 0.25, 0.5731], ["S", "4c", 0.2419, 0.25, 0.8897]], "relaxed_in": "r²SCAN+rVV10", "starting_structure": "a measured one from the Crystallography Open Database"}, "values": {"filled_shells": {"Cs 5p": {"electrons_per_atom": 5.9, "centre_eV": -8.47, "lower_mark_eV": -9.1, "upper_mark_eV": -8.0}, "S 3p": {"electrons_per_atom": 5.4, "centre_eV": -0.41, "lower_mark_eV": -0.7, "upper_mark_eV": -0.2}}, "shares_within_0.3_eV_of_the_valence_band_top_percent": {"S 3p": 91, "the rest": 9}, "shares_within_0.3_eV_of_the_conduction_band_bottom_percent": {"S 3p": 2, "the rest": 98}, "shares_of_the_highest_filled_state_percent": {"S 3p": 93, "the rest": 7}, "shares_of_the_lowest_empty_state_percent": {"the rest": 100}}, "ground_state": {"method": "r²SCAN+rVV10", "program": "our DFT code", "energy_above_hull_meV_per_atom": 0, "magnetic_order": "none"}, "notes_on_the_results": {"notes": ["The highest energy at which Cs 5p holds most of the states is −7.83 eV, and the next band begins 7.00 eV above that.", "The rest of the states lies in shells that aren't named, such as most elements' outer s, or in no orbital, as between the atoms. At the conduction-band bottom it is so large that the named shells are a poor description. Most metals' empty p shells aren't projected on, so their neighbours' counts and shares take in part of that weight."]}, "run_times": {"this_property": ["Our DFT code, r²SCAN+rVV10 single point with density of states (12 atoms, 45 k-points, 462-point k-mesh for the density of states): 24 s on 16 vCPUs (AMD EPYC)."]}}